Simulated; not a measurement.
{"formula": "Tm2FeC4", "space_group": "Ibam", "property": "electric field gradients and quadrupole couplings", "method": {"name": "r²SCAN", "program": "our DFT code", "known_error": "In our tests on 74 crystals, none a known magnet or with a U, 83 quadrupole couplings lay typically 10% from the measured ones, but small ones can be far off, and in four salts with nearly degenerate d orbitals Fe's Mössbauer splittings were mostly 1.6 to 3 times too large."}, "notes": ["The gradients are for atoms at rest. Vzz is the tensor's principal value of largest size. A site's number counts its element's sites in the structure's order.", "The gradients are those of the magnetic state, whose order, uneven filling of the orbitals or slight distortion can give a site a gradient or an asymmetry that the structure's symmetry forbids. Where it makes a site's atoms differ, the largest is given.", "In our tests on five metals of lanthanides with 4f in the core, each relaxed in both codes, our DFT code's and VASP's gradients at atoms other than the lanthanide and Pt differed by up to a quarter, and small ones and their asymmetries by more.", "The remaining notes are on the crystal's structure and ground state.", "Tm is calculated as trivalent, with its 4f electrons held in the core, so their moment and levels are left out. Its PAW file is pslibrary's, regenerated with an added f projector that was set by agreement with VASP."], "caution": "Some of these results are doubtful; see the notes after them.", "structure": {"cell": {"a": 7.413, "b": 9.384, "c": 4.935}, "sites": [["Tm", "8j", 0.1554, 0.3555, 0], ["Fe", "4a", 0, 0, 0.25], ["C", "8j", 0.1601, 0.6298, 0], ["C", "8j", 0.1671, 0.0781, 0]], "relaxed_in": "r²SCAN", "starting_structure": "a calculated one from the Materials Project"}, "values": {"sites": {"Tm": {"Vzz_1e21_V_per_m2": null}, "Fe": {"Vzz_1e21_V_per_m2": -7.81, "asymmetry": 0.41}, "C1": {"Vzz_1e21_V_per_m2": -1.88, "asymmetry": 0.56, "Vzz_axis": "towards a neighbouring C"}, "C2": {"Vzz_1e21_V_per_m2": -3.39, "asymmetry": 0.42, "Vzz_axis": "towards a neighbouring C"}}}, "ground_state": {"method": "r²SCAN", "program": "our DFT code", "energy_above_hull_meV_per_atom": 0, "magnetic_order_without_4f_moments": "antiferromagnetic"}, "notes_on_the_results": {"notes": ["In 10²¹ V/m², Vzz comes out as +9.66 (asymmetry 0.04) at Tm. That isn't given as a value, since the 4f electrons are frozen as a round shell, which leaves out their own gradient.", "By Löwdin's projections, C1's p orbital along the axis of Vzz holds 1.14 electrons, and the two across it 1.11 each on average; C2's p orbital along the axis of Vzz holds 1.17 electrons, and the two across it 1.05 each on average. These counts move charge from anions to cations, so they compare only between sites with like neighbours, and to about 0.03 electron. In our tests an imbalance of under 0.2 electron followed the gradient poorly.", "At Fe, a coarser mesh of k-points may change the gradient by up to a quarter, or by 0.04 × 10²¹ V/m² where it is small.", "The remaining notes are on the crystal's structure and ground state.", "DFT often gives a metal weak moments, outside its 4f shells, that the real one lacks, so this one's may not be real."]}, "run_times": {"this_property": ["Our DFT code, r²SCAN single point with electric field gradients, 2 runs (28 atoms, spin-polarised): 68 s (180 k-points) and 2.2 min (405 k-points) on 16 vCPUs (AMD EPYC).", "Our DFT code, r²SCAN single point (28 atoms, 300 k-points, spin-polarised): 1.9 min on 16 vCPUs (AMD EPYC).", "Together these used 83 vCPU-minutes."]}}